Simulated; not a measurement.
{"formula": "Mo4Cr", "space_group": "I4/m", "property": "altermagnetism and spin splitting", "method": {"name": "r²SCAN", "program": "dft", "known_error": "Its classing of a given order agreed with a second analysis for all 137 antiferromagnets in our tests, so it is as sure as the calculated order and structure."}, "notes": ["The remaining notes are on the crystal's structure and ground state.", "r²SCAN puts the magnetic metals Cr, Fe and Co too low in energy beside many of their compounds, so one that has been made can seem unstable, most of all where that element is among its competing phases.", "r²SCAN can give a metal moments that are too large, or that the real one lacks, and can choose the wrong order."], "values": {"is_altermagnet": false, "largest_spin_moment_within_a_sphere_μB": 1.53}, "structure": {"cell": {"a": 6.946, "c": 3.112}, "sites": [["Mo", "8h", 0.2009, 0.3984, 0], ["Cr", "2a", 0, 0, 0]], "relaxed_in": "r²SCAN", "starting_structure": "a calculated one from the Alexandria database"}, "ground_state": {"method": "r²SCAN", "program": "dft", "energy_above_hull_meV_per_atom": 97, "magnetic_order": "antiferromagnetic"}, "notes_on_the_results": {"notes": ["In the calculated order, spins are parallel out to 3.11 Å, and opposed in all of the Cr–Cr pairs at 5.15 Å and in none at 6.22 Å. The real crystal's pattern can be another.", "It isn't an altermagnet, since a translation takes one spin's atoms to the other's, which makes the two spins' bands the same at every k-point. None of the orders that were searched is one."]}}